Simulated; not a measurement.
{"formula": "BiAlO3", "space_group": "Pnma", "property": "relaxed structure and formation energy", "method": {"name": "r²SCAN", "program": "dft", "known_error": "On oxides and halides in our tests, it missed measured formation enthalpies by 0.07 eV per atom and volumes by 1% on average. Its competing phases and elements may have used any of our builds. Put on one zero, their energies agreed within 0.13 meV per atom in nine of ten, but about one magnetic run in fifty ended in another state."}, "notes": ["A learned potential took the relaxation's first steps, and DFT finished it. No distortion of lower symmetry was looked for, except any that an order of spins or orbitals brings, so the crystal may be unstable against one.", "The values with spin–orbit coupling rest on a further run, with no atom moved. All the others leave it out. In our tests on four compounds of Pb, formation energies lay 0.12 eV per atom below measured enthalpies on average without the coupling, and 0.03 below with it.", "The hull is built from a list of measured and predicted phases of these elements, in the same method. Most of those were relaxed by a learned potential and then loosely by DFT, which in a few left the potential's cell as it was.", "Without spin–orbit coupling, which lowers free atoms of Tl, Pb, Bi and Po, the cohesive energy is too high.", "A label such as O1 counts that element's sites, in the structure's order.", "The formation energy is relative to rhombohedral Bi, fcc Al and O₂ molecules.", "With spin–orbit coupling a gap in r²SCAN is usually too narrow, so it needn't be nearer the real one than the gap without."], "values": {"formation_energy_eV_per_atom": -2.244, "energy_above_hull_meV_per_atom": 73, "cohesive_energy_eV_per_atom": 5.12, "band_gap_eV": 2.86, "gap_is_direct": false, "least_direct_gap_eV": 3.11, "density_g_per_cm3": 8.71, "volume_Å3_per_atom": 10.83, "magnetic_order": "none", "formation_energy_with_spin_orbit_eV_per_atom": -2.141, "band_gap_with_spin_orbit_eV": 2.31, "least_direct_gap_with_spin_orbit_eV": 2.53, "dimensions_of_bonding": 3, "is_polar": false, "nearest_neighbours_Å": {"Al–O": 1.92, "Bi–O": 2.38}, "neighbours": {"Bi": "10 O (8 at 2.38 to 2.63 and 2 at 2.98 to 3.01 Å) [2 more O at 3.14 Å]", "Al": "6 O (4 at 1.92 and 2 at 1.93 Å) [AlO₆ octahedron]", "O1": "2 Al at 1.92 Å (159° apart) and 4 Bi (2 at 2.38 to 2.42 and 2 at 2.98 to 3.01 Å)", "O2": "2 Al at 1.92 and 1.93 Å (160° apart) and 3 Bi (1 at 2.43, 1 at 2.55 and 1 at 2.63 Å)"}, "shortest_distances_of_other_pairs_Å": {"Bi–Al": 3.12, "Bi–Bi": 3.74, "Al–Al": 3.77}, "lowest_mixture_of_other_formulas": [{"formula": "Bi2Al4O9", "space_group": "Pbam", "share_of_atoms": 0.75, "formation_energy_eV_per_atom": -2.661, "structure_is_from": "the Materials Project"}, {"formula": "Bi2O3", "space_group": "P2_1/c", "share_of_atoms": 0.25, "formation_energy_eV_per_atom": -1.284, "structure_is_from": "the Materials Project"}], "energy_above_that_mixture_meV_per_atom": 73}, "measured": ["Measured on BiAlO3 (perovskite, R3c): density 8.201 g/cm³ (from unit-cell volume)."], "structure": {"cell": {"a": 5.383, "b": 7.549, "c": 5.328}, "sites": [["Bi", "4c", 0.0397, 0.25, 0.494], ["Al", "4a", 0, 0, 0], ["O", "4c", 0.4845, 0.25, 0.563], ["O", "8d", 0.2192, 0.5329, 0.7188]], "relaxed_in": "r²SCAN", "before_relaxation": {"source": "a calculated one from the Alexandria database", "space_group": "Pnma", "cell": {"a": 5.439, "b": 7.613, "c": 5.369}, "sites": [["Bi", "4c", 0.0407, 0.25, 0.4934], ["Al", "4a", 0, 0, 0], ["O", "4c", 0.4846, 0.25, 0.5652], ["O", "8d", 0.2168, 0.534, 0.7161]]}}, "notes_on_the_results": {"notes": ["Through its 10 O, Bi shares faces with 2 Bi and 4 Al, edges with 4 Bi and 4 Al, and corners with 8 Bi. Through its 6 O, Al shares faces with 4 Bi, edges with 4 Bi, and corners with 6 Al (Al–O–Al 159 to 160°).", "Another structure of this formula, one built by analogy with a form of BiGaO₃, in space group Pcca, lies 27 meV per atom below the crystal. That structure has a formation energy of −2.271 eV per atom and 13.3 Å³ per atom, and is listed with 20 atoms in its primitive cell. On its own mesh of k-points, that structure's gap is 2.8 eV in r²SCAN.", "Another structure of this formula, a measured one (COD 4002369) in space group R3c, lies 20 meV per atom below the crystal.", "No moments survive from a start with parallel spins.", "The band gap is indirect, from a point near k = (0.37, 0, 0) to Γ. The least direct gap lies at Γ. Here k is in the reciprocal axes of the conventional cell.", "Without spin–orbit coupling, a wide gap in r²SCAN of an oxide of Bi is typically within about 10% of the measured edge of absorption."]}, "run_times": {"relaxation_and_ground_state": ["The learned potential PET-MAD, first guess at the structure, which DFT may not use (20 atoms): 15 s on 4 vCPUs (AMD EPYC).", "r²SCAN single point, 3 runs (20 atoms): from 7 s (36 k-points) to 15 s (200 k-points) on 4 vCPUs (AMD EPYC), summing to 37 s.", "r²SCAN relaxation (20 atoms, 54 k-points, 7 steps): 9 s on 16 vCPUs (AMD EPYC).", "r²SCAN single point with band energies (20 atoms, 54 k-points, bands at 72 k-points): 7 s on 16 vCPUs (AMD EPYC).", "r²SCAN single point with band energies (20 atoms, 54 k-points, bands at 11 k-points): 10 s on 4 vCPUs (AMD EPYC).", "r²SCAN+SOC single point with band energies, 2 runs (20 atoms, 36 k-points): 9 s (bands at 14 k-points) and 11 s (with a search for the band edges over many further k-points) on 16 vCPUs (AMD EPYC).", "Together these used 14 vCPU-minutes."]}}